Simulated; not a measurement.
{"compound": "Fe(C15H19)2", "formula": "C30H38Fe", "g_per_mol": 454.5, "ligands_with_charges_guessed_from_their_bond_lengths": {"C15H19": "CC(C)c1c[c-](C(C)C)c2ccccc12, bound by 5 C"}, "crystal": "The start is a measured structure (at 150 K, McGovern et al., 2012, doi:10.1021/om2011563; COD 4079006). As it's used here, it's in P2_1/c and is made of molecules, with 4 C30H38Fe in a primitive cell.", "method": "Plane-wave PAW DFT in VASP 6.6.1, at 520 eV, without spin–orbit coupling. rev-vdW-DF2 relaxed the crystal, with its cell and in its starting symmetry unless a mode at Γ proved clearly unstable, and the free molecule. r²SCAN-D4, r²SCAN+rVV10 and, in all but the dearest crystals, PBE0-D4 are single points on those structures. The compound is taken to stay this crystal and to evaporate whole: melting, other crystal forms, the loss of a ligand and decomposition weren't calculated, so a value doesn't show that it can be sublimed. Each molecule is in a cube that keeps it over 9 Å from its images, with a dipole correction. The crystal's k-mesh is 2×1×1 for its energies, in a primitive cell of 9.7×15.7×17.0 Å, and repeats over at least 10.5 Å for its relaxation. PBE0's exact exchange is cut off at 7 Å in both phases. No larger or smaller molecule was tried in the vapour. Its vibrations weren't calculated, so it has no vapour pressure, and the crystal's stability is untested.", "known_errors": ["In a check against measurements, rev-vdW-DF2 met our marks for enthalpies and temperatures, but missed our mark for changes between like compounds. They're mostly halides, carbonyls, cyclopentadienyls and β-diketonates, with no amide or alkoxide. Some vibrations, single points and gases' shapes were redone after its first scores.", "On 69 measured crystals the enthalpy's mean error was 13% in rev-vdW-DF2, 13% in r²SCAN-D4, 19% in r²SCAN+rVV10 and 11% in PBE0-D4, with biases of +8%, +3%, +17% and +3%. Part of that is the measurements', as two of one compound differ by 13% on average, in the 39 that have several. In rev-vdW-DF2 the change between 92 like pairs was off by 14 kJ/mol (81% of its mean size), with the right sign in 40 of the 53 changes of 10 kJ/mol or more.", "On 29, the kelvins at which a measured pressure is reached were off by 8%, 12%, 8% and 12%, in that order of methods, and the pressures by a mean 1.0, 1.6, 1.0 and 1.7 powers of ten. For the 16 metal-organics, hypothetical packings included, log10 of the calculated pressure over the measured one averaged +1.2, +1.9, +0.1 and +2.4, and 9 M(acac)3's entropies of sublimation were 12 to 20% too high, which r²SCAN+rVV10's high enthalpies offset.", "Hypothetical packings were off by 24% in 25 enthalpies and 15% in 6 temperatures, in rev-vdW-DF2. The worst temperature, ZrBr4's, was off by -44%.", "A second DFT program, our DFT code, repeated 44 early crystals' static energies on the same structures. It differed by a mean 1.5% in r²SCAN+rVV10, but was always lower in rev-vdW-DF2: by 4 to 7% for compounds with carbon, and by up to 18% for halides.", "In small crystals, 680 eV (six tested) or finer grids (five) moved the static energies by 0.6% at most. Another 3 Å on the least vacuum and the mesh's least repeat (eleven) moved them by up to 0.3%, or 2% in SbI3. A larger cell for the vibrations moved six crystals' entropies by up to 1.6%, and their lowest optical modes by up to 7%, but in 39 whose first cell had forces of over 0.04 eV/Å it moved the entropy by up to 6%, and in 17 of those a low mode by 10 to 58%. ", "For a random 30 early molecules of over 35 atoms, a longer search of the gas's shapes, from another seed, gained at most 0.6 kJ/mol (0.3% of the static energy). "], "spin": {"net_unpaired_electrons": "0", "about": "The lowest that was found in r²SCAN, for the molecule in its starting shape. It's held in both phases, with the crystal's molecules parallel.", "others_in_kJ_per_mol_above_it": {"2": 91, "4": 189}}, "sublimation": [{"change": "Fe(C15H19)2, crystal → Fe(C15H19)2, gas", "static_energy_kJ_per_mol": {"rev-vdW-DF2": 146.5, "r²SCAN-D4": 128.5, "r²SCAN+rVV10": 152.8, "PBE0-D4": 123.1, "range": "29.7 kJ/mol, 22% of their mean size"}, "enthalpy_at_298_K_kJ_per_mol_guessed_as_2RT_less": {"rev-vdW-DF2": 141.5, "r²SCAN-D4": 123.5, "r²SCAN+rVV10": 147.9, "PBE0-D4": 118.1, "range": "29.8 kJ/mol, 22% of their mean size"}}], "parts_of_the_first_static_energy_kJ_per_mol": {"parting_the_rigid_molecules_in_rev-vdW-DF2": 153.2, "their_relaxing_in_the_gas_in_rev-vdW-DF2": -6.7, "the_D4_term_of_r²SCAN-D4": 97.5, "the_D4_term_of_PBE0-D4": 153.7}, "in_rev-vdW-DF2": {"mean_bonds_Å": {"measured": {"Fe–C": 2.078}, "relaxed_crystal": {"Fe–C": 2.068}, "gas": {"Fe–C": 2.065}}, "crystal": {"density_g_per_cm3": 1.293, "short_contacts_between_molecules_Å": {"H···H": 1.9, "C···H": 2.7, "C···C": 3.62}, "space_group": "P2_1/c", "hall_symbol": "-P 2ybc", "cell_Å_and_degrees": [17.039, 9.709, 15.711, 90.0, 116.058, 90.0], "fractional_sites": "Fe 0.7555 0.0073 0.4921; C 0.5318 0.1928 0.3401; C 0.5766 0.2986 0.4070; C 0.6170 0.6685 0.4171; C 0.5581 0.7571 0.4333; C 0.5765 0.0912 0.3183; C 0.6664 0.3043 0.4513; C 0.7059 0.6895 0.4623; C 0.5882 0.8671 0.4944; C 0.6720 0.9355 0.1813; C 0.7935 0.7980 0.3046; C 0.9658 0.2300 0.5821; C 0.8793 0.4037 0.4579; C 0.9918 0.8613 0.6417; C 0.9169 0.6429 0.6510; C 0.7648 0.2181 0.7032; C 0.6571 0.0488 0.7126; C 0.7133 0.8867 0.2853; C 0.8746 0.2875 0.5223; C 0.9086 0.7754 0.5937; C 0.6952 0.1108 0.6486; C 0.8185 0.0638 0.4135; C 0.8208 0.9695 0.6340; C 0.6696 0.0943 0.3620; C 0.7150 0.2024 0.4295; C 0.7394 0.8031 0.5255; C 0.6797 0.8936 0.5420; C 0.7344 0.0061 0.3532; C 0.8079 0.1818 0.4633; C 0.8274 0.8525 0.5812; C 0.7306 0.9997 0.6082; H 0.4605 0.1939 0.3053; H 0.5383 0.3762 0.4228; H 0.5911 0.5812 0.3689; H 0.4880 0.7359 0.3968; H 0.5412 0.0097 0.2678; H 0.6998 0.3874 0.5012; H 0.7503 0.6193 0.4506; H 0.5426 0.9320 0.5080; H 0.6474 0.8467 0.1330; H 0.7209 0.9887 0.1649; H 0.6173 0.0073 0.1659; H 0.8446 0.8605 0.2981; H 0.7770 0.7133 0.2529; H 0.8214 0.7535 0.3764; H 0.9651 0.1548 0.6339; H 0.0114 0.3135 0.6209; H 0.9921 0.1791 0.5373; H 0.9083 0.3650 0.4121; H 0.8140 0.4443 0.4114; H 0.9204 0.4891 0.5005; H 0.9893 0.9530 0.5995; H 0.0498 0.8007 0.6514; H 0.0016 0.8958 0.7126; H 0.9255 0.6693 0.7227; H 0.9740 0.5820 0.6576; H 0.8583 0.5776 0.6178; H 0.8205 0.1691 0.7622; H 0.7385 0.2966 0.7341; H 0.7897 0.2697 0.6575; H 0.6322 0.1305 0.7431; H 0.6029 0.9780 0.6728; H 0.7075 0.9905 0.7716; H 0.6643 0.8221 0.2953; H 0.8510 0.3337 0.5712; H 0.9014 0.7447 0.5227; H 0.6411 0.1631 0.5886; H 0.8808 0.0227 0.4216; H 0.8760 0.0290 0.6841"}, "gas": {"Fe(C15H19)2": {"search": "The learned potential OrbMol-v2 relaxed 40 shaken starts, with any groups turned, and no other isomer tried. DFT relaxed the shape that it has in the crystal's start, and the potential's lowest. They ended within 0.3 kJ/mol.", "ligand_atoms_at_bonding_distance": "Fe has 10 C", "dipole_D": 0.46, "structure_Å": "Fe 0.043 -0.143 -0.070; C 0.985 2.712 2.433; C 1.340 1.568 3.211; C -2.585 2.537 -1.203; C -2.627 2.701 0.216; C 0.967 2.664 1.059; C 1.671 0.373 2.615; C -2.193 1.348 -1.774; C -2.284 1.675 1.064; C 2.442 3.013 -2.181; C 1.057 1.364 -3.486; C 2.310 -3.267 -0.267; C 4.069 -1.910 0.929; C -0.442 -2.889 -2.745; C -2.843 -2.131 -2.906; C -0.755 -2.359 2.999; C -2.991 -1.203 3.066; C 1.234 2.058 -2.135; C 2.558 -2.117 0.709; C -1.398 -1.707 -2.580; C -1.525 -1.098 2.604; C 1.826 -0.279 -1.049; C -1.212 -1.743 0.060; C 1.317 1.449 0.405; C 1.664 0.283 1.194; C -1.829 0.261 -0.928; C -1.886 0.424 0.512; C 1.395 1.089 -0.996; C 1.946 -0.807 0.286; C -1.373 -1.083 -1.210; C -1.476 -0.821 1.127; H 0.729 3.641 2.947; H 1.358 1.653 4.300; H -2.882 3.372 -1.841; H -2.945 3.662 0.627; H 0.695 3.546 0.475; H 1.961 -0.489 3.222; H -2.185 1.229 -2.860; H -2.321 1.812 2.148; H 2.313 3.767 -2.974; H 3.366 2.450 -2.390; H 2.580 3.539 -1.224; H 1.964 0.800 -3.760; H 0.874 2.104 -4.280; H 0.212 0.661 -3.468; H 1.237 -3.455 -0.403; H 2.781 -4.191 0.102; H 2.746 -3.048 -1.256; H 4.560 -1.643 -0.022; H 4.262 -1.099 1.647; H 4.539 -2.831 1.310; H 0.599 -2.595 -2.558; H -0.509 -3.296 -3.766; H -0.697 -3.705 -2.049; H -3.176 -2.919 -2.211; H -2.913 -2.527 -3.932; H -3.539 -1.284 -2.813; H -1.218 -3.257 2.557; H -0.758 -2.488 4.092; H 0.290 -2.314 2.660; H -3.047 -1.349 4.157; H -3.563 -0.299 2.809; H -3.484 -2.061 2.580; H 0.327 2.662 -1.935; H 2.116 -2.398 1.683; H -1.106 -0.931 -3.312; H -1.064 -0.235 3.123; H 2.006 -0.841 -1.964; H -0.908 -2.780 0.192"}}}, "run_times": ["r²SCAN single point on a molecule, to choose its spin, in VASP, 3 runs (69 atoms): 107 to 119 s each on 32 vCPUs (AMD EPYC, Intel Xeon).", "rev-vdW-DF2 relaxation of a crystal and its cell in VASP (276 atoms): 2,809 s on 32 vCPUs (AMD EPYC).", "single points on a crystal, up to r²SCAN+rVV10, in VASP (276 atoms): 1,079 s on 32 vCPUs (AMD EPYC).", "single points on a crystal, up to PBE0, in VASP (276 atoms): 5,461 s on 32 vCPUs (AMD EPYC).", "rev-vdW-DF2 single point on a molecule in its crystal's shape, in VASP (69 atoms): 395 s on 32 vCPUs (Intel Xeon).", "a search of a molecule's shapes, with the learned potential OrbMol-v2 (69 atoms): 509 s on 8 vCPUs (AMD EPYC).", "rev-vdW-DF2 relaxation of a molecule in VASP, 2 runs (69 atoms): 876 to 907 s each on 32 vCPUs (AMD EPYC, Intel Xeon).", "single points on a molecule, up to r²SCAN+rVV10, in VASP (69 atoms): 842 s on 32 vCPUs (AMD EPYC).", "single points on a molecule, up to PBE0, in VASP (69 atoms): 444 s on 32 vCPUs (AMD EPYC)."]}